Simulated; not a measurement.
{"formula": "Nb2VGa2", "space_group": "P4/mbm", "property": "magnetic ground state among collinear orders", "method": {"name": "r²SCAN", "program": "dft", "known_error": "On metals of V to Ni other than oxides and halides in our tests, it told rightly whether a magnet has a net moment or is an antiferromagnet in 82 of 96, made strong magnets' net moments 14% too large on average, and gave moments to 13 of 22 that have no magnetic order. Its competing phases and elements may have used any of our builds. Put on one zero, their energies agreed within 0.13 meV per atom in nine of ten, but about one magnetic run in fifty ended in another state."}, "notes": ["The moments are spins alone, and a site's is that within a sphere whose radius is about 0.4 of its atom's shortest bond.", "Moments that are too large can reverse the polarisation's sign, as they do in iron.", "In our tests r²SCAN made most magnetic metals' net moments too large, a few by over half. A weak moment can be several times too large, and even a large one may not be real."], "caution": "Some of these results are doubtful; see the notes after them.", "values": {"magnetic_order": "ferromagnetic", "kind_of_order_is_decided_in_this_method": false, "net_moment_μB_per_formula_unit": 0.3, "magnetisation_T": 0.044, "site_moments_μB": {"Nb": -0.2, "V": 0.8}, "spin_polarisation_at_fermi_level_percent": -13, "list_of_orders": [{"order": "parallel spins", "energy_meV_per_magnetic_atom": 0}, {"order": "spins opposed in none of the V–V pairs at 3.56 Å, half at 4.74 Å and half at 6.70 Å", "energy_meV_per_magnetic_atom": 4.6}, {"order": "spins opposed in half of the V–V pairs at 3.56 Å, 1/4 at 4.74 Å and half at 6.70 Å (0.4 μB on V)", "energy_meV_per_magnetic_atom": 9.3}, {"order": "spins opposed in none of the V–V pairs at 3.56 Å, half at 4.74 Å and all at 6.70 Å (0.6 μB on V)", "energy_meV_per_magnetic_atom": 9.6}, {"order": "spins opposed in all of the V–V pairs at 3.56 Å, half at 4.74 Å and all at 6.70 Å (0.6 μB on V)", "energy_meV_per_magnetic_atom": 10.1}]}, "structure": {"cell": {"a": 6.699, "c": 3.562}, "sites": [["Nb", "4g", 0.174, 0.674, 0], ["V", "2b", 0, 0, 0.5], ["Ga", "4h", 0.3708, 0.8708, 0.5]], "relaxed_in": "r²SCAN", "starting_structure": "a calculated one from the Alexandria database"}, "ground_state": {"method": "r²SCAN", "program": "dft", "energy_above_hull_meV_per_atom": 51}, "notes_on_the_results": {"notes": ["By their coarse meshes of k-points, the list's energies can be several meV off.", "The polarisation is averaged over about 0.1 eV, and is negative since it favours the minority spin.", "The magnetic order is undecided, since the lowest states are too close to rank with confidence. The values are for one of them.", "This is the lowest state found from ten collinear starts. The list's distances and energies, per V, are from rougher runs with fewer k-points, on the structure relaxed from parallel spins. With the two compared states relaxed and with the full k-points, the best other state lies 0.4 meV per V higher. The list leaves out further states, from +10.3 up."]}}